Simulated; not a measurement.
{"material": "amorphous Ta₅₅Al₄₅ oxide", "nominal_atomic_percent": {"Al": 14.75, "O": 67.21, "Ta": 18.03}, "how_its_cells_were_made": "The learned potential PET-MAD-S 1.6 cooled 6 melts of about 98 atoms (starting temperature 3800 to 4400 K) at 85 to 96 K/ps, with its pressure corrected to DFT's, to 45% of their starting temperature, and then to 300 K in a few ps. VASP, in r²SCAN+rVV10 without spin, then relaxed each glass's atoms and volume at 0 K. Springs kept the hot anions from pairing. So fast a quench leaves more disorder than a real glass has, and the composition may really crystallise or unmix.", "cell": "Number 1 of 6. One cell's values scatter about the glass's.", "atoms_in_the_cell": {"Al": 14, "O": 66, "Ta": 18}, "structure": {"method": "A learned potential's quench, last relaxed in r²SCAN+rVV10 by our DFT code.", "cubic_cell_side_angstrom": 10.89, "positions_angstrom": {"Al": [[4.93, 6.43, 5.69], [1.55, 5.96, 2.0], [0.71, 1.71, 3.58], [3.61, 3.96, 5.93], [1.97, 6.72, 5.33], [9.62, 2.62, 5.42], [9.3, 5.87, 5.76], [7.84, 6.15, 10.84], [7.23, 0.26, 4.17], [3.98, 4.02, 10.26], [10.71, 6.87, 3.81], [9.88, 10.48, 10.12], [10.17, 3.14, 8.12], [4.77, 2.05, 7.48]], "O": [[6.8, 7.1, 1.12], [5.02, 3.39, 8.92], [8.55, 5.58, 1.51], [6.71, 7.0, 9.62], [4.12, 1.61, 2.66], [5.82, 3.0, 3.52], [10.77, 1.03, 5.26], [0.15, 6.17, 5.46], [10.37, 3.05, 3.75], [4.12, 7.53, 4.63], [4.25, 0.75, 8.63], [4.29, 8.01, 1.69], [2.83, 4.82, 1.8], [9.28, 6.67, 10.0], [10.68, 0.29, 2.95], [8.73, 0.4, 9.11], [4.8, 10.8, 0.61], [10.73, 3.67, 0.66], [5.63, 7.26, 7.02], [2.99, 2.75, 7.07], [6.48, 7.94, 3.5], [5.45, 5.39, 2.48], [7.89, 4.34, 3.36], [1.69, 10.85, 7.04], [1.17, 6.5, 0.37], [0.8, 7.15, 8.3], [2.56, 9.29, 8.86], [10.65, 8.63, 3.92], [6.57, 1.71, 7.83], [6.3, 5.61, 4.86], [8.65, 4.19, 5.8], [4.76, 3.14, 0.78], [7.03, 0.74, 2.34], [4.64, 1.08, 5.92], [0.04, 4.55, 8.89], [7.84, 1.94, 4.77], [3.19, 9.91, 3.76], [2.4, 3.33, 10.29], [1.72, 6.85, 3.54], [3.37, 3.83, 4.23], [7.24, 9.5, 7.9], [8.85, 6.61, 4.14], [8.52, 6.78, 7.04], [10.83, 5.5, 2.62], [0.14, 3.27, 6.44], [8.56, 3.42, 8.81], [5.35, 3.59, 6.25], [9.2, 1.81, 7.02], [4.77, 8.77, 9.98], [5.6, 10.42, 4.05], [6.81, 1.73, 10.74], [3.32, 5.67, 6.09], [1.52, 2.13, 2.03], [0.56, 1.92, 8.6], [10.81, 9.43, 9.19], [2.27, 0.57, 10.68], [8.82, 2.31, 1.69], [2.15, 1.56, 4.69], [10.35, 9.48, 6.51], [1.93, 8.19, 6.22], [8.13, 10.52, 5.68], [6.95, 4.62, 10.56], [8.53, 10.2, 3.39], [8.85, 9.96, 0.58], [4.21, 5.78, 10.41], [10.51, 0.89, 0.28]], "Ta": [[0.15, 6.18, 9.7], [1.17, 2.17, 0.23], [7.95, 0.46, 7.49], [6.91, 3.13, 9.51], [7.22, 6.21, 2.97], [5.6, 1.37, 1.3], [9.6, 4.0, 2.14], [1.04, 9.02, 7.65], [4.25, 3.95, 2.59], [3.81, 0.7, 4.32], [7.16, 7.67, 7.91], [3.61, 10.45, 9.83], [9.99, 10.11, 4.76], [4.74, 8.71, 3.39], [1.33, 1.73, 6.85], [6.85, 3.64, 4.92], [5.12, 7.29, 0.09], [9.1, 0.42, 1.81]]}}, "density": {"method": "The volume that VASP's r²SCAN+rVV10 gave after the learned potential's quench.", "known_error": "It was 4% from the measured density (root mean square) in 45 oxide glasses and dense films.", "g_per_cm3": 6.03}, "thermal_conductivity": {"method": "Calculated by the harmonic theory of Allen and Feldman, in r²SCAN+rVV10 without spin, by our plane-wave PAW DFT code. That relaxed the cell's atoms again at its volume, to 0.003 eV/Å, and found its force constants by perturbation theory, at 500 eV and Γ. They were interpolated to 4×4×4 wavevectors, with the long-ranged forces of the Born charges. A mode's diffusivity sums its couplings to the others by the heat flux, and we gave that sum's delta function a Gaussian's standard deviation of 1.3 meV, which is four spacings of the lower half of the modes. The modes have Bose–Einstein statistics, and the structure is frozen at every temperature. Anharmonicity, the long free paths of sound waves, any electrons' heat and a film's interfaces are left out.", "known_error": "It usually reads low, and it failed its check on films. For about 55 bulk oxide glasses at room temperature, it gave a median 0.8 of the measured value, and 0.65 to 1.1 for eight in ten. About a quarter of those were measured as diffusivities, which we multiplied by our own heat capacities. For 19 oxide and nitride films the median was 0.8 too, but that range was 0.5 to 1.6, and it predicted the changes between one laboratory's films no better than assuming none. In–Zn and In–Ga–Zn oxides read 0.45 to 0.75, and no oxide of Hf or Zr could be checked. Other temperatures are nearly unchecked, and the cold values can be much lower still, as Si₃N₄'s was at 100 K.", "at_300_k_w_per_m_k": 0.702, "along_x_y_and_z_at_300_k_w_per_m_k": [0.72, 0.657, 0.729], "by_temperature_w_per_m_k": {"100 K": 0.341, "150 K": 0.473, "200 K": 0.572, "250 K": 0.646, "300 K": 0.702, "400 K": 0.776, "500 K": 0.821, "600 K": 0.849}}, "dielectric_response": {"method": "Perturbation theory in r²SCAN+rVV10 by our DFT code, on a shifted 2×2×2 mesh, with the ions' part from the harmonic modes at Γ. One soft mode can dominate that part in a cell.", "known_error": "These weren't themselves checked against measurements. In 356 oxide cells both constants were a median 2% above those of a method in VASP, whose static constant erred by about 25% against measured oxides. That one was 1.6 to 1.8 times too high for five of nine films with much La or Zr, and only 0.4 to 0.6 of the four highest measured constants, those of Nb₂O₅, SrTa₂O₆, LaLuO₃ and a bismuth borate.", "electronic_dielectric_constant": 3.56, "static_dielectric_constant": 12.0, "mean_born_charges_e": {"Al": 3.19, "O": -2.15, "Ta": 5.4}}, "run_times": ["r²SCAN+rVV10 relaxation, perturbation theory with a field and Allen–Feldman sums in our DFT code (98 atoms): 455 s on 16 vCPUs (AMD EPYC)."]}